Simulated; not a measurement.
{"formula": "K2ReH9", "space_group": "P-62m", "property": "relaxed structure and ground state", "method": {"name": "revPBE+D3", "program": "dft", "in_general": "The crystal is relaxed with density functional theory in a plane-wave PAW code, using revPBE+D3, with spin. That is revPBE, a GGA functional, with the D3(BJ) correction for dispersion forces. DFT starts from a learned potential's guess (PET-MAD or PET-OMat) where that lies near the starting structure, and from the starting structure too where the guess goes far. A few collinear magnetic orders are tried wherever a moment survives, and the relaxation keeps the starting symmetry unless such an order lowers it. All this is at 0 K, for perfectly ordered crystals, without zero-point energy, spin–orbit coupling or a Hubbard U."}, "structure": {"cell": {"a": 9.414, "c": 5.453}, "sites": [["K", "3f", 0.4088, 0, 0], ["K", "3g", 0.7371, 0, 0.5], ["Re", "1a", 0, 0, 0], ["Re", "2d", "1/3", "2/3", 0.5], ["H", "3f", 0.8213, 0, 0], ["H", "6i", 0.1289, 0, 0.2185], ["H", "6k", 0.1399, 0.5086, 0.5], ["H", "12l", 0.2226, 0.6924, 0.274]], "relaxed_in": "revPBE+D3", "starting_structure": "a measured one from the Crystallography Open Database", "before_relaxation": {"space_group": "P-62m", "cell": {"a": 9.599, "c": 5.549}, "sites": [["K", "3f", 0.4124, 0, 0], ["K", "3g", 0.7373, 0, 0.5], ["Re", "1a", 0, 0, 0], ["Re", "2d", "1/3", "2/3", 0.5], ["H", "3f", 0.825, 0, 0], ["H", "6i", 0.1288, 0, 0.2077], ["H", "6k", 0.1442, 0.5127, 0.5], ["H", "12l", 0.2238, 0.6916, 0.2805]]}}, "values": {"volume_Å3_per_atom": 11.63, "density_g_per_cm3": 3.26, "formation_energy_eV_per_atom": -0.259, "band_gap_eV": 5.33, "least_direct_gap_eV": 5.47, "magnetic_order": "none"}, "measured": ["Measured at an unlisted temperature: a = 9.599 Å and c = 5.549 Å (Bronger et al., Zeitschrift für anorganische und allgemeine Chemie 625, 1143, 1999; COD 1520899). The relaxed volume is 5.5% smaller. In the measured cell, the relaxed fractional coordinates put every atom within 0.06 Å of its measured place."], "notes_on_the_results": {"notes": ["Relaxed K₂ReH₉: space group P-62m, 36 atoms in the primitive cell, 11.63 Å³ per atom, 3.26 g/cm³", "Neighbours: K1 has 14 H at 2.86 to 2.97 Å. K2 has 14 H at 2.64 to 3.06 Å. Re1 and Re2 have 9 H at 1.68 to 1.71 Å [ReH₉ tricapped trigonal prism]. H1 has 1 Re at 1.68 Å and 2 K at 2.84 Å. H2 and H4 have 1 Re at 1.70 to 1.71 Å and 3 K at 2.64 to 2.94 Å. H3 has 1 Re at 1.68 Å and 4 K (2 at 2.97, 1 at 3.03 and 1 at 3.06 Å). The shortest K–Re distance is 3.52 Å.", "Formation energy: −0.259 eV per atom, from bcc K (space group Im-3m), hcp Re (space group P6_3/mmc) and H₂ molecules.", "Magnetism: no moments survive from a start with parallel spins.", "Band gap (revPBE+D3): 5.33 eV, indirect, from L to K. The least direct gap is 5.47 eV, at H."]}, "run_times": {"this_calculation": ["The learned potential PET-MAD, first guess at the structure, which DFT may not use (36 atoms): 11 s on 4 vCPUs (AMD EPYC).", "revPBE+D3 single point, 2 runs (36 atoms): 31 s (112 k-points) and 43 s (36 k-points, spin-polarised) on 4 vCPUs (AMD EPYC).", "revPBE+D3 relaxation (36 atoms, 36 k-points, 6 steps): 51 s on 4 vCPUs (AMD EPYC).", "revPBE+D3 single point with band energies, 2 runs (36 atoms, 45 k-points): 8 s (bands at 30 k-points) and 10 s (bands at 46 k-points) on 16 vCPUs (AMD EPYC).", "s-dftd3, D3 dispersion energies at several volumes (36 atoms): 1 s on 4 vCPUs (AMD EPYC).", "Together these used 14 vCPU-minutes."]}}